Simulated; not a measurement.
{"subject": "Diffusion of one W adatom on Al(111) with Mg in a quarter of its top layer", "series": ["Adatoms on Al(111) with Mg in a quarter of its top layer, in which the adatom changes", "W adatoms on Al(111), with a solute in a quarter of its top layer, in which the solute changes"], "substrate": "The cell has Al₆₀Mg₄ and one adatom, in 11.28 × 11.28 Å at 60°, and is 22.4 Å high. It was cut from the fcc crystal (a = 3.990 Å in r²SCAN+rVV10), with close-packed rows along x, and its lowest 32 atoms are held. The added element's arrangement is a chosen model, p(2×2), and wasn't compared with others, such as mixed, clustered or misfitted ones. The clean slab was relaxed in each semilocal method, also from one random shake, which found nothing lower by over 0.02 eV. No other reconstruction was tried, whatever the real face does.", "method": {"r²SCAN+rVV10": "Plane-wave PAW in the DFT code, with a cutoff of 450 eV (the middle of a smooth one), 3 × 3 k-points centred on Γ, Gaussian smearing of 0.15 eV extrapolated to zero, and a dipole correction. Spin is collinear, with a free moment. Each site and saddle is converged to 0.03 eV/Å on DFT's own forces, and each saddle's DFT curvature along its path is negative or nearly zero, unless a doubt says otherwise. Forces had an SCF tolerance of 1e-6 eV an atom, which is looser than the default. Each energy had the default, and the program's search for lower electronic states.", "PBEsol": "Converged in the same way at its own lattice constant (+0.6%), with a cutoff of 420 eV. r²SCAN+rVV10's points didn't give its barriers, so it had a search of its own, from those paths.", "RPBE": "Converged in the same way at its own lattice constant (+1.9%), with a cutoff of 420 eV. r²SCAN+rVV10's points didn't give its barriers, so it had a search of its own, from those paths.", "search": "The learned potential PET-MAD-S v1.6.0, corrected to this case's 37 r²SCAN+rVV10 points, proposed the structures. From 9 unlike places it found 4 sites and traced 3 paths between sites, and 5 exchanges with one surface atom, of which DFT followed the lowest if it came within about 0.6 eV of the hops. Every energy here is DFT's, but which sites a saddle joins, and the stability of each point in other directions, rest on that corrected potential.", "left_out": "The energies have no zero-point or thermal part, and no spin–orbit coupling. The cell is neutral, and the surface has no defects but those named."}, "known_errors": ["No measurement on a strained, capped, alloyed or partly covered metal was compared. Against 87 measured barriers on flat faces, mostly of metals, r²SCAN+rVV10's median error is 26% (0.08 eV), more often too high than too low, which misses our mark of 20%. Between cases that share an adatom or a substrate and differ by over 0.1 eV, it has the right order in 169 of 186 pairs, with a mean error of 47% of the mean difference. The measurements have errors too, and those of different laboratories sometimes differ severalfold. On the 67 that all three have, the median errors are 25% in r²SCAN+rVV10, 26% in PBEsol and 19% in RPBE.", "Against 26 measured adsorption energies of metal atoms, nearly all on metals, r²SCAN+rVV10's median error is 26% (0.53 eV; always guessing the measured median gives 15%), and it binds too strongly in 21. That misses our mark of 10%.", "A harder search from other starts, begun on another potential, was made for 24 random cases of this sort. It changed none of 31 barriers by over 0.03 eV, and 2 more had a value in only one of the searches. Rearranged structures are only met by chance, and it met one over 0.1 eV below the usual search's lowest in 1 of those cases. In one its lowest site was 1.6 eV (20%) higher.", "In 15 random cases on flat metals, two more layers with a finer k-mesh and more vacuum changed barriers by a mean of 0.01 eV (2% of their mean size) and at most 0.03 eV, and adsorption energies by a mean of 0.04 eV (1% or less of their mean size) and at most 0.14 eV. In 1 case the larger cell gave no barrier. In one more the two cells' lowest sites were unlike structures, 2.8 eV apart.", "In 11 random cases on flat metals, a wider cell changed barriers by a mean of 0.01 eV (3% of their mean size) and at most 0.07 eV, and adsorption energies by a mean of 0.04 eV (1% of their mean size) and at most 0.11 eV. In one more the two cells' lowest sites were unlike structures, 1.1 eV apart."], "meanings": "An adsorption energy is from the clean slab and the free atom, and is negative where the atom binds. A barrier for hopping is the highest saddle on the lowest route that was found from the adatom's lowest site to a copy of it, less that site's energy. A structure counts as rearranged, and not as a site, if an atom of the slab has left its place, or if the adatom lies over 2 Å below where it would touch the slab from above (by covalent radii). In an exchange the adatom takes a surface atom's place, and that atom becomes the adatom. Its barrier also counts from the lowest site.", "doubts": ["Some of these results are doubtful; see the notes after them."], "energies_eV": {"barrier for hopping, in the easiest direction": {"r²SCAN+rVV10": 0.562, "PBEsol": 0.555, "RPBE": 0.571}, "barrier for exchange with a surface atom": {"r²SCAN+rVV10": 0.269, "PBEsol": 0.211, "RPBE": 0.144}, "adsorption energy": {"r²SCAN+rVV10": -4.025, "PBEsol": -4.976, "RPBE": -3.877}, "energy after an exchange, from the adatom's lowest site": {"r²SCAN+rVV10": -3.09}}, "agreement_between_methods": ["The barrier for hopping spans 0.016 eV among these 3 methods, or 3% of their mean size.", "The adsorption energy spans 1.099 eV among these 3 methods, or 26% of their mean size.", "Of the easiest hop and exchange, exchange is lower in r²SCAN+rVV10, PBEsol and RPBE.", "They agree on the sign of each energy that more than one of them gives."], "rates_per_second": {"about": "At 25, 100, 250 and 400 °C, for crossing one copy of that saddle from the site that its barrier counts from, by transition-state theory with no tunnelling or recrossing. The prefactors haven't been checked against measurements, and an error of 0.1 eV in a barrier changes a rate 49-fold at 25 °C and 5.6-fold at 400 °C.", "hopping, in the easiest direction": {"prefactor": "6.2e12, 7.8e12, 1.1e13, 1.4e13 (assumed to be kT/h, so these rates may be tenfold off or more)", "r²SCAN+rVV10": "2.0e3, 2.0e5, 4.2e7, 8.7e8", "PBEsol": "2.6e3, 2.5e5, 4.9e7, 9.8e8", "RPBE": "1.4e3, 1.5e5, 3.4e7, 7.4e8", "fastest_over_slowest": "1.9, 1.6, 1.4, 1.3"}, "exchange with a surface atom": {"prefactor": "6.2e12, 7.8e12, 1.1e13, 1.4e13 (assumed to be kT/h, so these rates may be tenfold off or more)", "note": "The barrier is under 3 kT from 400 °C in RPBE. The motion is then no longer by separate hops, and the rate is only a scale.", "r²SCAN+rVV10": "1.8e8, 1.8e9, 2.8e10, 1.4e11", "PBEsol": "1.7e9, 1.1e10, 1.0e11, 3.7e11", "RPBE": "2.3e10, 8.8e10, 4.5e11, 1.2e12", "fastest_over_slowest": "1.3e2, 49, 16, 8.6"}}, "routes_in_r²SCAN+rVV10": {"barrier for hopping, in the easiest direction": "Routes of this height span the whole plane. On the corrected potential one of them has 4 moves, of 1.7, 1.6, 1.6 and 1.7 Å, and advances by (-2.8, 4.9) Å.", "barrier for exchange with a surface atom": "On the corrected potential the Al atom that is pushed out ends 2.9 Å from where the adatom was."}, "sites_and_saddles_in_r²SCAN+rVV10": {"lowest site": {"place": "an hcp hollow (above an atom of the second layer)", "nearest_neighbours_A": "3 Al at 2.47", "height_over_the_clean_slab's_outermost_atom_A": 1.34, "most_displaced_atom_of_the_slab": "Mg, by 0.55 Å", "adatom's_Hirshfeld_moment_muB": 1.38, "cell's_moment_muB": 1.45, "change_in_the_work_function_eV": -0.1, "atoms_around_the_adatom_A": "W 0.00 0.00 0.00; Al 1.51 0.87 -1.76; Al -1.51 0.87 -1.76; Al 0.00 -1.74 -1.76; Mg 0.00 3.10 -0.82; Mg 2.68 -1.55 -0.82; Mg -2.69 -1.55 -0.83; Al 0.00 0.00 -4.03"}, "saddle of the hop": {"energy_over_the_lowest_site_eV": 0.562, "place": "0.5 Å from the site atop an atom", "nearest_neighbours_A": "1 Al at 2.36, 1 Al at 2.68, 1 Al at 2.71, 1 Mg at 2.90, 1 Mg at 2.95", "height_over_the_clean_slab's_outermost_atom_A": 1.34, "most_displaced_atom_of_the_slab": "Mg, by 0.70 Å", "adatom's_Hirshfeld_moment_muB": 2.07, "cell's_moment_muB": 2.0, "change_in_the_work_function_eV": 0.06, "adatom's_rough_share_of_the_motion_along_the_path": 0.44, "atoms_around_the_adatom_A": "W 0.00 0.00 0.00; Al 0.36 -0.35 -2.30; Al -0.94 2.07 -1.41; Al -2.32 -0.28 -1.36; Mg 1.77 2.21 -0.64; Mg -1.03 -2.68 -0.66; Al 2.99 -0.23 -1.42; Al 1.70 -2.65 -1.50"}, "saddle of the exchange": {"energy_over_the_lowest_site_eV": 0.269, "nearest_neighbours_A": "1 Al at 2.43, 2 Al at 2.44, 1 Al at 2.69", "height_over_the_clean_slab's_outermost_atom_A": 1.07, "most_displaced_atom_of_the_slab": "Al, by 1.04 Å, with its neighbours 2 Al at 2.67, 1 W at 2.69 Å", "adatom's_Hirshfeld_moment_muB": 1.06, "cell's_moment_muB": 1.17, "change_in_the_work_function_eV": -0.04, "adatom's_rough_share_of_the_motion_along_the_path": 0.02, "atoms_around_the_adatom_A": "W 0.00 0.00 0.00; Al 0.00 -2.28 -0.84; Al 1.85 1.04 -1.21; Al -1.85 1.04 -1.21; Al 0.00 -0.20 -2.68; Mg 0.00 3.08 -0.77; Mg -2.68 -1.59 -0.86; Mg 2.68 -1.59 -0.86"}, "end of the exchange": {"energy_over_the_lowest_site_eV": -3.09, "nearest_neighbours_A": "1 Al at 2.55, 1 Al at 2.64, 2 Al at 2.66, 2 Al at 2.72, 1 Al at 2.83, 1 Al at 2.84, 2 Mg at 2.85", "height_over_the_clean_slab's_outermost_atom_A": -0.56, "most_displaced_atom_of_the_slab": "Al, by 2.34 Å, with its neighbours 1 W at 2.55 Å", "place": "in the place of the atom that it pushed out", "adatom's_Hirshfeld_moment_muB": 0.0, "change_in_the_work_function_eV": 0.14, "atoms_around_the_adatom_A": "W 0.00 0.00 0.00; Al 0.00 -1.32 2.18; Al 0.00 1.56 -2.13; Al -1.41 -0.86 -2.09; Al 1.41 -0.86 -2.09; Al -1.39 2.33 0.19; Al 1.40 2.33 0.19; Al 1.39 -2.47 0.14; Al -1.39 -2.47 0.14; Mg -2.77 -0.06 0.67; Mg 2.77 -0.06 0.67; Al -2.83 1.56 -2.09; Al 2.83 1.56 -2.09; Al 0.00 -3.40 -2.09"}}, "in_the_other_searches": {"PBEsol": {"lowest site": {"place": "an hcp hollow (above an atom of the second layer)", "nearest_neighbours_A": "3 Al at 2.45", "size_of_the_adatom's_moment_muB": 0.0}, "saddle of the easiest hop": {"place": "0.6 Å from the site atop an atom", "nearest_neighbours_A": "1 Al at 2.34, 1 Al at 2.59, 1 Al at 2.63, 1 Mg at 2.89, 1 Mg at 2.95", "size_of_the_adatom's_moment_muB": 0.0}}, "RPBE": {"lowest site": {"place": "an hcp hollow (above an atom of the second layer)", "nearest_neighbours_A": "3 Al at 2.49", "size_of_the_adatom's_moment_muB": 0.52}, "saddle of the easiest hop": {"place": "0.6 Å from the site atop an atom", "nearest_neighbours_A": "1 Al at 2.38, 1 Al at 2.63, 1 Al at 2.68, 1 Mg at 2.93, 1 Mg at 3.03", "size_of_the_adatom's_moment_muB": 1.09}}}, "clean_surface": {"work_function_eV": {"r²SCAN+rVV10": 3.83, "PBEsol": 3.79, "RPBE": 3.63}}, "free_atom": {"moment_muB": {"r²SCAN+rVV10": 6.0, "PBEsol": 6.0, "RPBE": 6.0}, "note": "Each is that method's lowest state, while the real atom has 4 unpaired electrons (by ASE's table)."}, "notes_on_the_results": {"doubts": ["The search met a structure in which the atom has gone beneath the surface, or displaced or reacted with its atoms, and which is 3.27 eV lower in PBEsol and 2.77 eV lower in RPBE. So any barriers are those of a metastable adatom, and the barrier to that structure, which wasn't calculated, may be lower.", "The separate search in RPBE gave a lower barrier for exchange with a surface atom. Its saddle isn't quite r²SCAN+rVV10's, so the difference may be a missed path's, and not the functional's.", "The methods give the adatom unlike spins at its lowest site, with 1.4 μB in r²SCAN+rVV10, 0.0 μB in PBEsol and 0.5 μB in RPBE."]}, "run_times": ["r²SCAN+rVV10 relaxation of a bulk metal in the DFT code (1 atoms): 7 s on 8 vCPUs (AMD EPYC).", "r²SCAN+rVV10 relaxation of a clean slab (64 atoms): 81 s on 16 vCPUs (AMD EPYC).", "search for sites and paths on the learned potential PET-MAD-S v1.6.0 (65 atoms): 406 s on 8 vCPUs (Intel Xeon).", "r²SCAN+rVV10 single points that steer the search in the DFT code, 7 runs (65 atoms): 12 to 22 s each on one H100.", "search for sites and paths on the learned potential PET-MAD-S v1.6.0, corrected to the DFT points so far, 9 runs (65 atoms): 483 to 1,482 s each on 8 vCPUs (AMD EPYC, Intel Xeon).", "r²SCAN+rVV10 points that settle a minimum, and its search for lower states, in the DFT code, 2 runs (65 atoms): 39 to 44 s each on one H100.", "r²SCAN+rVV10 points that settle a saddle, and its search for lower states, in the DFT code, 5 runs (65 atoms): 33 to 43 s each on one H100.", "r²SCAN+rVV10 single point of a clean slab, with the search for lower states, in the DFT code (64 atoms): 23 s on one H100.", "r²SCAN+rVV10 states of a free atom in the DFT code (1 atoms): 31 s on 8 vCPUs (AMD EPYC).", "PBEsol relaxation of a bulk metal in the DFT code (1 atoms): 5 s on 8 vCPUs (AMD EPYC).", "PBEsol relaxation of a clean slab, 2 runs (64 atoms): 17 to 20 s each on one H100.", "PBEsol single point of a clean slab, with the search for lower states, in the DFT code (64 atoms): 12 s on one H100.", "PBEsol states of a free atom in the DFT code (1 atoms): 13 s on 8 vCPUs (AMD EPYC).", "PBEsol points that settle a minimum, and its search for lower states, in the DFT code, 3 runs (65 atoms): 26 to 34 s each on one H100.", "PBEsol points that settle a saddle, and its search for lower states, in the DFT code, 5 runs (65 atoms): 29 to 69 s each on one H100.", "PBEsol single points that steer the search in the DFT code, 3 runs (65 atoms): 9 to 15 s each on one H100.", "RPBE relaxation of a bulk metal in the DFT code (1 atoms): 6 s on 8 vCPUs (AMD EPYC).", "RPBE relaxation of a clean slab, 2 runs (64 atoms): 13 to 21 s each on one H100.", "RPBE single point of a clean slab, with the search for lower states, in the DFT code (64 atoms): 13 s on one H100.", "RPBE states of a free atom in the DFT code (1 atoms): 13 s on 8 vCPUs (AMD EPYC).", "RPBE points that settle a minimum, and its search for lower states, in the DFT code, 3 runs (65 atoms): 28 to 31 s each on one H100.", "RPBE points that settle a saddle, and its search for lower states, in the DFT code, 6 runs (65 atoms): 32 to 67 s each on one H100.", "RPBE single points that steer the search in the DFT code, 4 runs (65 atoms): 9 to 13 s each on one H100."]}